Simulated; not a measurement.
{"fragment": "CH2C(CH2)NC", "formula": "C4H4N", "covered_by": "SiCl*, 9 in the cell, or 8.6 a nm²", "face": "δ-Ni₂Si(100)", "about": "Part of a network of reactions for the thermal atomic layer deposition of Ni2Si on itself. The slab was cut from the crystal at rev-vdW-DF2's lattice (a = 5.016, b = 3.715, c = 7.040 Å), and is 6.9 Å thick, with its lowest 44% of atoms held and Ni outermost. In rev-vdW-DF2 it had the lowest surface energy, by only 1 to 3%, of 57 endings of 9 low-index faces that aren't polar, each in its smallest cell, at chemical potentials midway between those of the film's equilibria with its two neighbouring solids. In rev-vdW-DF2's tests of this slab with Cl, CO and an adatom, a finer k-mesh than the energies' moved an energy of adsorption by up to 0.007 eV (0.5%), a wider cell (where the site was the same) by 0.009 eV (0.7%), and more held layers by 0.07 eV (5.0%), where the percentages are of those energies' mean size. The film is taken to be this form of the crystal, though it may grow in another, or be amorphous.", "method": "Plane-wave PAW DFT in our DFT code. rev-vdW-DF2 made the structures and vibrations, from starts that learned potentials proposed, and r²SCAN+rVV10, optB88-vdW and RPBE are single points on those structures. optB88-vdW is close kin to rev-vdW-DF2, so their agreement shows little. RPBE has no dispersion, so it binds large fragments too weakly, to the slab and to each other. A star marks what is adsorbed. Energies are electronic, with no zero-point energy unless they say so. PET-MAD ran with D3 dispersion. The slab is Ni48Si24, with its lowest 32 atoms held, in a cell of 1.05 nm² by 27.5 Å, with a dipole correction. Its k-mesh is 2×2 shifted for structures and 3×3 for energies, which are extrapolated from a Gaussian smearing of 0.2 eV. Each energy had a search for lower electronic states. rev-vdW-DF2's also tested for a magnet, and the other methods have spin only where it found one. In a bond or a structure the slab's atoms are marked (s) and the layer's (l), and z is from the slab's highest atom under the layer alone. Atoms count as bonded within 1.22 times the sum of their covalent radii plus 0.1 Å, and hollows of different stacking aren't told apart. Wavenumbers are with the slab held still, so by the reduced mass the stretch of a bond to one of its atoms is too low, by up to about half where that atom is much the lighter. The layer is held still too, so the stretch of a heavy atom's bond to one of its light atoms can be several times too low. The layer's copies are spectators, and whatever the equation names is added to them. Every structure has that same count, which stay whole on the slab but are arranged anew, and its energy is taken against the layer alone, as its own search arranged it, which needn't be the lowest way. What is added can squeeze the spectators into the rest of a small cell, which can cost more than on a wide face at this coverage. Only a metal atom that is added, bare or in a complex, may bond to spectators, and not if one of its ligands is their like. Any other bond to one counts as another species, and so as another step. Whether such a layer would form, or last at a process's temperature, isn't tested here.", "the_layer_alone_in_rev-vdW-DF2": {"copies_by_their_bonds": {"Si to 2 Ni": 5, "Si to 3 Ni": 2, "Si to 3 Ni and 1 Si": 1, "Si to 4 Ni and 3 Si": 1}, "contacts_of_bonding_length_between_copies": {"Cl–Si": 1, "Si–Si": 6}}, "known_errors": ["Against 9 binding energies of H, O and small molecules on Ru, Rh and Ir, derived from measurements, the mean absolute error was 0.33 eV (29% of the mean size) in rev-vdW-DF2, 0.49 (43%) in r²SCAN+rVV10, 0.33 (29%) in optB88-vdW and 0.29 (25%) in RPBE. In rev-vdW-DF2, all of them were too strong. RPBE's error is mostly that of NH₃ and two alkanes, which it binds too weakly or not at all. In rev-vdW-DF2, 7 differences between them of over 0.2 eV (0.61 on average) were 25% off, and 100% had the right sign. So rev-vdW-DF2 missed our pass mark (0.2 eV and 25%, with differences under 50% off and 85% right in sign). Trends between faces are barely tested. No measured case had a halogen, a precursor or a large ligand, or was on Mo or a compound.", "That check is of clean faces. Among spectators only two values were checked, water's binding among O on Ru and CO's barrier to burning among O on Rh (with 0.44 of a layer, against the measured 0.5), and the mean absolute error was 0.18 eV (20% of the mean size) in rev-vdW-DF2, 0.33 (37%) in r²SCAN+rVV10, 0.18 (21%) in optB88-vdW and 0.27 (30%) in RPBE. These are too few for a pass.", "A lower arrangement may exist. A fragment that is no step's reactant has seldom had such a start.", "Of 161 random states and tops on covered faces, a search twice as long from another seed found one lower by over 0.1 eV for 29 (18%), by 1.12 eV at most, and only a higher one for 25. It found one for 1 of the 2 that had none.", "In 14 random cases with no spin in the narrower cells, VASP's r²SCAN+rVV10 gave the saddles' heights over their two ends within 0.008 eV of this program's on average (1.0% of their mean size), and 0.04 eV at worst."], "search": "The learned potential PET-MAD relaxed 64 starts, and then 32 changes to the lowest. One more had DFT's state on the clean face, held while the spectators settled. Some were set aside, as a spectator broke up (28 starts); it bonded to a spectator (11 starts); a spectator rose out of contact with the slab (4 starts); it broke up (1 start). Another learned potential relaxed the lowest again. DFT relaxed 6 of the proposed structures.", "reaction": "4 CH4(g) + NH3(g) → CH2C(CH2)NC* + 7.5 H2(g)", "its_energy_eV": {"covered": {"rev-vdW-DF2": 8.29, "r²SCAN+rVV10": 8.95, "optB88-vdW": 7.98, "RPBE": 9.09, "range": "1.11 eV, 13% of their mean size (0.97 eV without RPBE)", "signs": "agree"}, "clean": {"rev-vdW-DF2": 4.83, "r²SCAN+rVV10": 5.37, "optB88-vdW": 4.79, "RPBE": 6.35}}, "rise_from_the_clean_face_eV": {"rev-vdW-DF2": 3.46, "r²SCAN+rVV10": 3.58, "optB88-vdW": 3.19, "RPBE": 2.73, "range": "0.85 eV, 26% of their mean size (0.39 eV without RPBE)", "signs": "agree"}, "in_rev-vdW-DF2": {"bonded": "it lies clear of the slab", "bonded_on_the_clean_face": "C to 1 Ni (×4)", "bonds_to_the_slab_Å": "none, and the nearest contact is 5.84 Å", "own_bonds_Å": {"C1–N2": 1.18, "N2–C3": 1.4, "C3–C4": 1.39, "C4–H5": 1.09, "C4–H6": 1.09, "C3–C7": 1.39, "C7–H8": 1.09, "C7–H9": 1.09}, "bader_charge_e": 0.03, "bader_charges_e": {"C1": 0.87, "N2": -1.48, "C3": 0.42, "C4": -0.01, "H5": 0.06, "H6": 0.06, "C7": -0.01, "H8": 0.06, "H9": 0.06}, "work_function_eV": {"the_layer_alone": 5.38, "with_it": 5.28}, "moment_of_the_cell_μB": 0.98, "wavenumbers_cm-1": "25 40 47 59 79 83 182 235 399 498 529 535 609 754 783 796 952 1008 1307 1311 1437 1464 2123 3080 3087 3185 3191", "to_the_nearest_spectators_Å": ["H9–Cl(l) 3.23", "H5–Cl(l) 3.25", "C3–Cl(l) 3.42"], "structure_Å": "C1 0.00 0.00 5.62; N2 -0.20 1.16 5.71; C3 -0.42 2.54 5.77; C4 -1.73 2.97 5.76; H5 -2.56 2.27 5.72; H6 -1.94 4.04 5.78; C7 0.70 3.36 5.81; H8 1.70 2.95 5.81; H9 0.57 4.44 5.84; Cl(l) -0.01 6.22 3.21; Cl(l) -4.28 1.52 3.07; Cl(l) -1.05 2.22 2.43"}, "notes": ["CH2C(CH2)NC* is bound differently on the clean face (C to 1 Ni (×4)), so the two faces' values are of unlike states."], "run_times": ["a search for a fragment's layers with the learned potential PET-MAD (100 atoms): 3,895 s on 16 vCPUs (AMD EPYC).", "anneals by molecular dynamics, and relaxations with a learned potential, and not DFT (90 atoms): 187 s on one shared H100.", "relaxations with a learned potential, and not DFT, 2 runs (90 to 99 atoms): 1 to 2 s each on one shared H100.", "rev-vdW-DF2 relaxation of a slab in our DFT code, 11 runs (90 to 99 atoms): 80 to 547 s each on 16 vCPUs (AMD EPYC, Intel Xeon).", "rev-vdW-DF2 single point on a slab in our DFT code, with a search for lower electronic states, 5 runs (90 to 99 atoms): 25 to 1,056 s each on 16 vCPUs (AMD EPYC, Intel Xeon).", "a search for a fragment's poses with the learned potential PET-MAD (81 atoms): 536 s on 16 vCPUs (AMD EPYC).", "a search for a fragment's poses among spectators with the learned potential PET-MAD (99 atoms): 431 s on 16 vCPUs (AMD EPYC).", "a search for spectators' places around a held fragment with the learned potential PET-MAD (99 atoms): 182 s on 16 vCPUs (Intel Xeon).", "r²SCAN+rVV10 single point on a slab in our DFT code, with a search for lower electronic states, 2 runs (90 to 99 atoms): 151 to 1,300 s each on 16 vCPUs (AMD EPYC, Intel Xeon).", "optB88-vdW single point on a slab in our DFT code, with a search for lower electronic states, 2 runs (90 to 99 atoms): 48 to 808 s each on 16 vCPUs (AMD EPYC, Intel Xeon).", "RPBE single point on a slab in our DFT code, with a search for lower electronic states, 2 runs (90 to 99 atoms): 235 to 263 s each on 16 vCPUs (AMD EPYC, Intel Xeon).", "rev-vdW-DF2 force constants of an adsorbate by finite differences in our DFT code, 2 runs (99 atoms): 1,222 to 1,777 s each on 16 vCPUs (Intel Xeon)."]}